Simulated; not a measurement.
{"formula": "NaOH", "space_group": "Pbcm", "property": "band gap under pressure", "method": {"name": "r²SCAN, from cells of slightly less and more volume with the shape and atoms relaxed, at 0 K", "program": "dft", "known_error": "In our tests of r²SCAN on nine mostly stiff crystals without moments, the gap's dE/d ln V was on average 1.0 eV from the measured one and its dE/dP 7 meV per GPa, though a soft crystal's error per GPa can be many times that."}, "notes": ["The remaining notes are on the crystal's structure and ground state.", "The gap in r²SCAN is typically 20 to 30% too narrow, by our tests."], "structure": {"cell": {"a": 3.129, "b": 5.934, "c": 6.124}, "sites": [["Na", "4c", 0.1636, 0.25, 0], ["O", "4d", 0.2894, 0.5724, 0.25], ["H", "4d", 0.4522, 0.9835, 0.25]], "relaxed_in": "r²SCAN", "starting_structure": "a calculated one from the Materials Project"}, "values": {"gap_slope_with_pressure_meV_per_GPa": 92.5, "gap_slope_with_log_volume_eV": -4.01, "least_direct_gap_slope_with_log_volume_eV": -4.01, "hydrostatic_bulk_modulus_GPa": 43.3}, "ground_state": {"method": "r²SCAN", "program": "dft", "energy_above_hull_meV_per_atom": 0, "band_gap_eV": 4.33, "magnetic_order": "none"}, "notes_on_the_results": {"notes": ["With 2% less and more volume (steps of 0.02 in ln V), and the shape and atoms relaxed, the pressure changes by +0.91 and −0.82 GPa, which is a bulk modulus of 43.3 GPa. Each 1% of volume changes a by 0.41%, b by 0.32% and c by 0.27%.", "The r²SCAN gap changes by +81 meV when squeezed and by −79 meV when stretched, so dE/d ln V is −4.01 eV and dE/dP is 92.5 meV per GPa.", "The gap stays direct, so the least direct gap has nearly the same slope."]}, "run_times": {"this_property": ["r²SCAN relaxation in a fixed cell, 8 runs (12 atoms, 350 k-points): from 6 s to 9 s (both of those: 3 steps) on 16 vCPUs, summing to 60 s.", "r²SCAN single point with band energies, 3 runs (12 atoms, 90 k-points, bands at 52 k-points): 6 to 7 s each on 4 vCPUs, summing to 19 s.", "Together these used 17 vCPU-minutes."]}}